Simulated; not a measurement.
{"formula": "MgRh2Sb", "space_group": "Fm-3m", "property": "optical response and colour of a metal", "method": {"name": "r²SCAN", "program": "dft", "known_error": "In our tests on 21 metals, its reflectance near 633 nm missed the measured one by 4 percentage points in the median, but by 19 to 28 in copper, TiN and AuAl₂, and in an earlier test by 38 in VN."}, "notes": ["The spectrum is that of independent particles, without local fields or spin–orbit coupling. The free electrons' damping isn't calculated, but taken as 0.1 eV. The transitions between bands are smeared by 0.1 eV, and their lifetimes, which would smooth peaks and dips, are left out.", "A reflectance is a flat surface's at normal incidence, and the colour is that of its mirror reflection in daylight. They and ε are means over polarisations. The film is free-standing and has that mean ε, and the sunlight is AM1.5G. The sphere is far smaller than the wavelength, and a value for a range is a mean over photon energy. The dip is the lowest clear local minimum from 390 to 750 nm, and its place is only rough.", "These are the figures of the magnetic order that is given, and can change much with that order. The plasma energy and colour can be far off if the moments are false.", "The lowest plasmon is taken as the first energy at which ε₁ rises through zero with an ε₂ under 2, or under 5 if that zero is sharp. The strongest peak of energy loss can lie far higher. Over 8 eV ε₁ often grazes zero, so the plasmon can be many eV wide, and another zero could have counted. Its energy hasn't been tested against measurement.", "The remaining notes are on the crystal's structure and ground state.", "The magnetic orders were compared without spin–orbit coupling, which is strong on Rh, and can change which is lowest."], "caution": "The crystal's structure or ground state is in some doubt; see the notes after the results.", "structure": {"cell": {"a": 6.31}, "sites": [["Mg", "4a", 0, 0, 0], ["Rh", "8c", 0.25, 0.25, 0.25], ["Sb", "4b", 0.5, 0.5, 0.5]], "relaxed_in": "r²SCAN", "starting_structure": "a calculated one from the Materials Project"}, "values": {"unscreened_plasma_energy_of_free_electrons_eV": 4.89, "lowest_plasmon_eV": 17.85, "interband_onset_eV": null, "reflectance_percent": {"450 nm": 41, "550 nm": 43, "633 nm": 40, "650 nm": 41}, "permittivity_at_633_nm": {"ε1": 4.0, "ε2": 12}, "dip_in_reflectance": {"wavelength_nm": 470, "reflectance_percent": 38}, "interband_ε2": {"0.5 eV": 29, "0.75 eV": 23, "1 eV": 17, "1.25 eV": 13, "1.5 eV": 13, "2 eV": 12, "3 eV": 13, "5 eV": 8.9}, "colour_CIELAB": {"L*": 71, "a*": -3, "b*": 2, "C*": 3}, "sunlight_absorbed_by_an_opaque_piece_percent": 49, "daylight_through_a_10_nm_film_percent": 33, "absorption_of_a_small_sphere_in_water_um2_per_um3": {"400 to 700 nm": 16, "700 to 1350 nm": 9.2}, "mean_interband_ε2_from_800_to_2500_nm": 18}, "ground_state": {"method": "r²SCAN", "program": "dft", "energy_above_hull_meV_per_atom": 67, "magnetic_order": "ferromagnetic"}, "notes_on_the_results": {"notes": ["The mean ε₁ first rises through zero at 1.52 eV, but with an ε₂ of 13 that is too damped to count as a plasmon. The lowest zero that is sharp, or has little loss, is the plasmon at 17.85 eV.", "Up to 8 eV, the mean ε₂ of the transitions between bands has local peaks of 14 at 2.9 eV, 9.0 at 4.9 eV, 8.3 at 6.0 eV and 14 at 7.8 eV. It is already over 1 at 0.3 eV, the lowest energy that is looked at, so no onset is given. A clear window, in which it stays under 1 just above the plasmon, is looked for only where the plasmon lies under 5 eV.", "Between 0.5 and 5 eV, a small sphere of it in water absorbs with its most prominent peak at 3.81 eV, where its cross-section for each volume is 48 μm² per μm³ and ε is −0.13 + 6.8i. The sphere's plasmon needs ε₁ near −3.5 and a small ε₂.", "The remaining notes are on the crystal's structure and ground state.", "Another structure of this formula, one from Alexandria in space group I4/mmm, lies 22 meV per atom below the crystal.", "DFT often gives a metal weak moments that the real one lacks, so this one's may not be real."]}, "run_times": {"this_property": ["r²SCAN single point with independent-particle optics (4 atoms, 15×15×15 k-mesh, 61 bands, k·p interpolation between the k-points, spin-polarised): 55 s on 4 vCPUs (AMD EPYC)."]}}